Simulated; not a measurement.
{"formula": "CaSiTeO6", "space_group": "P312", "property": "surface energy and band edges", "of": {"face": "(1 1 -2 2)", "termination": "O, with O at 0.72 Å beneath it as cut"}, "method": {"name": "r²SCAN on a slab, with HSE06 for the band edges that are marked so", "program": "dft", "known_error": "In our tests on ten faces, ionisation energies were on average 0.4 eV off in HSE06 and 0.8 in r²SCAN, and up to 1.1 and 1.7 too low (MgO), and seven faces' affinities 0.3 and 0.4 eV off on average, and up to 0.9 and 1.2; the surface energy is untested."}, "notes": ["The band edges are the crystal's own, and leave out the face's states in the gap.", "The cut isn't flat, but goes round some atoms.", "The cut breaks 6.6 Ca–O (2.38 Å), 3.3 Si–O (1.80 Å) and 3.3 Te–O (1.92 Å) bonds per nm², for the two new faces together.", "The slab is bare and stoichiometric. A learned potential (PET-OMat) chose its cut and starting positions, from which r²SCAN relaxed it, with its middle held. A reconstruction may have been missed.", "The values leave out spin–orbit coupling.", "The remaining notes are on the crystal's structure and ground state.", "The gap in r²SCAN is typically 20 to 30% too narrow, by our tests."], "caution": "Some of these results are doubtful; see the notes after them.", "values": {"surface_energy_J_per_m2": 1.19, "ionisation_energy_eV": 8.08, "electron_affinity_eV": 3.8, "ionisation_energy_hse06_eV": 8.92, "electron_affinity_hse06_eV": 3.45, "gap_at_face_eV": 2.17, "filled_surface_states_above_valence_top_eV": 1.32, "empty_surface_states_below_conduction_bottom_eV": 0.81, "tensile_surface_stress_averaged_over_directions_N_per_m": 0.6, "outer_atoms_move_out_from_slab_middle_A": {"O": -0.16}}, "structure": {"cell": {"a": 4.921, "c": 5.077}, "sites": [["Ca", "1a", 0, 0, 0], ["Si", "1d", "1/3", "2/3", 0.5], ["Te", "1f", "2/3", "1/3", 0.5], ["O", "6l", 0.019, 0.3848, 0.7034]], "relaxed_in": "r²SCAN", "starting_structure": "a calculated one, made by putting other elements into a structure from the Materials Project or the Crystallography Open Database and relaxing it with the learned potential PET-OMat", "slab": {"atoms": 81, "thickness_A": 15.9, "surface_cell": {"a": 7.07, "b": 8.52, "gamma": 90.0}}}, "ground_state": {"method": "r²SCAN", "program": "dft", "energy_above_hull_meV_per_atom": 10, "magnetic_order": "none"}, "notes_on_the_results": {"notes": ["The face's states suggest that broken Si–O bonds are left dangling, and a face that rebonds can have a far lower energy and other band edges."]}, "run_times": {"this_property": ["The learned potential PET-OMat, first guess at the structure, which DFT may not use (9 atoms): 11 s on 4 vCPUs (Intel Xeon).", "The learned potential PET-OMat, screening and relaxations of candidate slabs, 5 runs (at most 128 atoms): from 2.0 min (1 face) to 11 min (13 faces) on 16 vCPUs, summing to 21 min.", "r²SCAN single point, 11 runs: from 18 s (54 atoms, 9 k-points, cell with vacuum) to 2.4 min (54 atoms, 88 k-points, cell with vacuum) on 16 vCPUs (AMD EPYC), summing to 9.5 min.", "r²SCAN single point, 6 runs: from 7 s (9 atoms, 120 k-points) to 47 s (54 atoms, 6 k-points, cell with vacuum) on 4 vCPUs, summing to 2.8 min.", "r²SCAN single point, 3 runs: from 10 s (9 atoms, 126 k-points) to 2.1 min (9 atoms, 1,760 k-points) on 4 vCPUs, summing to 2.9 min.", "r²SCAN relaxation in a fixed cell, 6 runs (cell with vacuum): from 27 s (54 atoms, 6 k-points, 6 steps) to 43 s (81 atoms, 6 k-points, 6 steps) on 16 vCPUs (AMD EPYC), summing to 3.5 min.", "r²SCAN single point with band energies, 3 runs (cell with vacuum): from 61 s (72 atoms, 12 k-points, bands at 22 k-points) to 74 s (81 atoms, 9 k-points, bands at 16 k-points) on 16 vCPUs (AMD EPYC), summing to 3.4 min.", "r²SCAN single point with band energies, 2 runs (9 atoms, bands at 1 k-point): 7 s (4×4×4 k-mesh) and 8 s (81 k-points) on 4 vCPUs (AMD EPYC).", "HSE06 single point with band energies (9 atoms, 4×4×4 k-mesh, bands at 4 k-points): 27 s on 16 vCPUs (AMD EPYC).", "HSE06 single point, 3 runs (cell with vacuum): from 44 s (54 atoms, 4 k-points) to 63 s (45 atoms, 6 k-points) on 16 vCPUs (AMD EPYC), summing to 2.8 min.", "Together these used 11 vCPU-hours.", "These runs were for 5 cuts of its faces together."]}}